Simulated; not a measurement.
{"property": "capture of carriers at a defect's level", "host": "silicon", "formula": "Si", "space_group": "Fd-3m", "defect": "Bi on a site of Si next to C on a site of Si", "symbol": "Bi_Si–C_Si", "level": "(+1/0)", "series": ["Capture at the levels of Bi_Si–C_Si in silicon", "Capture at the (+1/0) level of Bi_Si in silicon, alone and with a neighbouring defect", "Capture at the (+1/0) level of C_Si in silicon, alone and with a neighbouring defect"], "method": "Every value is calculated by DFT, and not measured, in our plane-wave PAW DFT code. Each is under its method's name: the screened hybrid HSE06; DD-r²SCAN, which is r²SCAN with a share of 1/ε∞ = 0.089 of unscreened exact exchange; the middle-range hybrid HISS; or plain r²SCAN, whose gap is too narrow. The cell has 216 sites, on r²SCAN's lattice, with a shifted 2×2×2 k-mesh and smooth cutoffs centred on 390 eV (HSE06, DD-r²SCAN, HISS and r²SCAN). Each charge's start came from a search of many sites, shapes and spins in r²SCAN and HSE06, on an earlier build. HSE06 relaxed those starts. To find two states that a downhill path joins, one charge's structure is then given the other charge and relaxed. Each method relaxed both states at those spins, and followed each along the line through the minima, with closed shells kept unpolarised. Lower electronic states were searched for at both minima's structures, and not at the other points. The points take a looser SCF tolerance than the default, which moved a test's energy by under 0.2 meV. Where the carrier leaves its orbital on the defect, the difference of the two curves is extended as a straight line. Levels have Kumagai and Oba's correction (Phys. Rev. B 89, 195205), and count from that method's own band edges. Cross-sections follow Alkauskas, Yan and Van de Walle (Phys. Rev. B 90, 075202), on each method's anharmonic curves. All take HSE06's electron–phonon coupling with the bands within 26 meV of the edge, uncorrected for the cell's charge, and a point charge's Sommerfeld factor at HSE06's harmonic mean mass. That analysis is by our own code. There is no spin–orbit coupling, dispersion term, vibrational entropy or narrowing of the gap by vibrations.", "lab_check": {"result": "This kind missed most of the marks that were set before it was compared with measurements. Only its levels passed. The figures are HSE06's, mostly for Si, Ge and GaN, and no gate oxide or silicon nitride was checked.", "levels": "Passed in HSE06 and DD-r²SCAN, and missed in the other two. 55 of 57 were found, and missed by 0.13 eV on average (10% of the gap), and by up to 0.67. DD-r²SCAN's missed by 0.13, HISS's by 0.18 and r²SCAN's by 0.28. Differences within a host missed by 0.14 eV, which is 90% of their mean size, though those over 0.2 eV had the right sign in 93% of pairs. The only three in oxides (Ga₂O₃ and ZnO) were all about 0.4 eV too shallow (34 to 71% of their depth). HSE06's gaps of GaN and AlN are 8% too narrow, and the other hybrids' 5 to 16% too wide. Oxides' gaps may be further off.", "relaxation_energies": "Missed. 20 were too large by 0.17 eV on average (53% of the measured mean), as an offset and not a factor, and the other hybrids' were larger still. In GaN about 0.07 eV of that comes from how the measured ones are defined. Changes within a host were good to 28%, and those over 0.1 eV had the right sign in 96% of pairs. Ten phonon energies were 37% too low, largely as they leave out the ions beyond the cell.", "light": "Missed. All 16 energies were too low, by 0.45 eV on average (17%; DD-r²SCAN's missed by 12% and HISS's by 11%) and by up to 1.3 in ZnO, though changes over 0.2 eV within a host all had the right sign. Ten widths in GaN were within 11% on average, but their order was unreliable.", "cross_sections": "Missed badly. 30 of 44 got a value. The 16 that release under three times their relaxation energy were off by a median factor of 10, and by up to 10⁵. The other 14 were off by a median factor of about 6,000, and by up to 10¹⁰ or more, nearly all too low, as were all 7 at attractive centres.", "barriers": "Missed. The cross-sections' own had a value for only 11, which missed by 0.02 eV on average, or as much as their size. Of the 16 classical barriers on the curves, 8 were under 0.1 eV, and the rest were 0.12 to 2.3 eV. So a high barrier or a small cross-section here doesn't show that the real capture is slow."}, "known_error": "A random sample, of 69 levels of 25 defects, was repeated in HSE06 in a cell about twice as large, at one k-point. In gaps over 2 eV the levels moved by 0.3% of the gap on average, the relaxation energies by 1.5% of their mean and the barriers by 5% of theirs. In narrower gaps those were 1.3%, 7% and 27%, the last mostly in a few cases. Cross-sections typically moved under twofold, but at worst by over 10⁵ (in Ge). By the later, fuller set of those repeats, about one in nine distances between the minima, and one in seven Huang–Rhys factors, moved by 10% or more. Searching 26 crossings in all coordinates changed their barriers by about 20% of their mean, and lowered 5 by over 0.1 eV. In a small cell, VASP's HSE06 repeated 172 sums of the two relaxation energies to 0.3% of their mean in the wider gaps, and to 0.5% in the narrower. In one more it ended in another electronic state, and was 55% higher. A barrier that rests on an extended curve is rough. Searching 61 defects again, with three times the random moves, found a lower state at 7 of their 183 stable charges (4%).", "definitions": "Q is the mass-weighted distance along the straight line from the higher charge's minimum (x = 0) to the lower's (x = 1). A charge's relaxation energy is its energy at the other's structure above its own minimum. Its phonon energy is from the cell's curvature along Q about that minimum, and its Huang–Rhys factor counts the phonons in its relaxation. A barrier on the curves is the least classical energy at which the two states meet, with the carrier at its band's edge. Tunnelling or a crossing off the line can make a real activation energy far lower, and a repulsive centre's field adds to it. Marcus's is (released − λ)²/4λ, for the mean relaxation energy λ, where the two are within twofold. A capture is inverted if it releases more than the final charge's relaxation energy. Light's energies are vertical ones, between the level and that band's edge. They're given where they lie in the gap and both charges keep the carrier on the defect, and don't show that it glows. A width is at half height, for a Gaussian. It takes one vibration along the line for all those in the cell, and so is narrower than they would give wherever soft and stiff ones both take part. A cross-section is for direct capture by many phonons alone, into one final structure, and is the coefficient over √(3kT/m), with the density-of-states mass. It leaves out capture through excited or hydrogen-like states, other vibrations, Auger capture and light, so a real one can be far larger. The carrier is taken to be in its band, though many oxides trap holes by themselves. A host's atom between the sites, with an empty site beside it, has sometimes just swung aside by about 1 Å, with its bonds whole. A small v is a vacancy.", "band_gap_eV": {"HSE06": 1.14, "DD-r²SCAN": 1.15, "HISS": 1.42, "r²SCAN": 0.77}, "level_above_valence_band_eV": {"HSE06": 0.78, "DD-r²SCAN": 0.68, "HISS": 0.98, "r²SCAN": 0.46}, "distance_between_the_minima_u½Å": {"HSE06": 1.78, "DD-r²SCAN": 1.8, "HISS": 2.0, "r²SCAN": 1.67}, "longest_move_of_an_atom_Å": {"HSE06": 0.28, "DD-r²SCAN": 0.29, "HISS": 0.34, "r²SCAN": 0.26}, "states": [{"charge": 1, "net_spin_μB": 0, "structure_in_HSE06": "One C lies on a 4-fold site of Si, with 3 Si at 1.99 Å and 1 Bi at 2.37 Å. One Bi lies on a 4-fold site of Si, with 1 C at 2.37 Å and 3 Si at 2.66 Å. Those two atoms are 2.37 Å apart.", "relaxation_energy_eV": {"HSE06": 0.33, "DD-r²SCAN": 0.33, "HISS": 0.48, "r²SCAN": 0.26}, "phonon_energy_meV": {"HSE06": 33, "DD-r²SCAN": 32, "HISS": 37, "r²SCAN": 30}, "Huang_Rhys_factor": {"HSE06": 10.0, "DD-r²SCAN": 10.0, "HISS": 13.0, "r²SCAN": 8.4}}, {"charge": 0, "net_spin_μB": 1, "structure_in_HSE06": "One C lies 0.52 Å from a 4-fold site of Si, with 3 Si at 1.93 Å and 1 Bi at 2.62 Å. One Bi lies on a 4-fold site of Si, with 1 C at 2.62 Å and 3 Si at 2.65 Å. Those two atoms are 2.62 Å apart.", "relaxation_is_a_rough_one_from_an_extended_curve_in": "HISS", "relaxation_energy_eV": {"HSE06": 0.19, "DD-r²SCAN": 0.2, "HISS": 0.29, "r²SCAN": 0.15}, "phonon_energy_meV": {"HSE06": 22, "DD-r²SCAN": 23, "HISS": 24, "r²SCAN": 22}, "Huang_Rhys_factor": {"HSE06": 8.3, "DD-r²SCAN": 8.8, "HISS": 12.0, "r²SCAN": 7.0}}], "electron_capture": {"reaction": "Bi_Si–C_Si(+1) + e⁻ → Bi_Si–C_Si(0)", "centre": "attractive", "energy_released_eV": {"HSE06": 0.36, "DD-r²SCAN": 0.47, "HISS": 0.44, "r²SCAN": 0.32}, "barrier_rests_on_an_extended_curve_in": "HSE06, DD-r²SCAN, HISS and r²SCAN", "barrier_on_the_curves_eV": {"HSE06": 0.11, "DD-r²SCAN": 0.21, "HISS": 0.04, "r²SCAN": 0.1}, "Marcus's_barrier_eV": {"HSE06": 0.01, "DD-r²SCAN": 0.04, "HISS": 0.0, "r²SCAN": 0.02}, "emitted_light_eV": {"HSE06": 0.18, "DD-r²SCAN": 0.27, "r²SCAN": 0.16}, "its_width_at_0_K_eV": {"HSE06": 0.12, "DD-r²SCAN": 0.13, "r²SCAN": 0.11}, "absorbed_light_that_frees_the_carrier_eV": {"HSE06": 0.69, "DD-r²SCAN": 0.79, "HISS": 0.92, "r²SCAN": 0.57}, "doubts_on_the_cross_section": "A value over 1.3e-13 cm² passes what s-wave scattering allows at 300 K, so it only shows that the capture is very fast.", "direct_multiphonon_cross_section_at_300_K_cm²": {"HSE06": 1e-13, "DD-r²SCAN": 1.3e-14, "HISS": 3.5e-13, "r²SCAN": 1.1e-13}, "its_range_among_the_hybrids_in_decades": 1.4, "in_HSE06": {"coupling_eV_per_u½Å": 0.059, "coupling_taken_at": "Bi_Si–C_Si(0)", "Sommerfeld_factor_at_300_K": 7.4, "coefficient_at_300_K_cm³_per_s": 2.2e-06, "cross_section_cm²": {"150 K": 1.1e-13, "450 K": 1.1e-13}, "its_activation_energy_near_300_K_eV": 0.0}}, "hole_capture": {"reaction": "Bi_Si–C_Si(0) + h⁺ → Bi_Si–C_Si(+1)", "centre": "neutral", "energy_released_eV": {"HSE06": 0.78, "DD-r²SCAN": 0.68, "HISS": 0.98, "r²SCAN": 0.46}, "barrier_rests_on_an_extended_curve_in": "DD-r²SCAN and r²SCAN", "barrier_on_the_curves_eV": {"HSE06": 0.12, "DD-r²SCAN": 0.07, "HISS": 0.12, "r²SCAN": 0.03}, "Marcus's_barrier_eV": {"HSE06": 0.27, "DD-r²SCAN": 0.16, "HISS": 0.23, "r²SCAN": 0.08}, "emitted_light_eV": {"HSE06": 0.45, "DD-r²SCAN": 0.35, "HISS": 0.5, "r²SCAN": 0.2}, "its_width_at_0_K_eV": {"HSE06": 0.24, "DD-r²SCAN": 0.23, "HISS": 0.29}, "absorbed_light_that_frees_the_carrier_eV": {"HSE06": 0.96, "DD-r²SCAN": 0.88, "r²SCAN": 0.61}, "doubts_on_the_cross_section": "With the coupling at Bi_Si–C_Si(0) instead, HSE06 gives 4.8e-17 cm².", "direct_multiphonon_cross_section_at_300_K_cm²": {"HSE06": 2.3e-18, "DD-r²SCAN": 9.1e-18, "HISS": 2.7e-18, "r²SCAN": 3.1e-17}, "its_range_among_the_hybrids_in_decades": 0.6, "in_HSE06": {"coupling_eV_per_u½Å": 0.0015, "coupling_taken_at": "Bi_Si–C_Si(+1)", "Sommerfeld_factor_at_300_K": 1.0, "coefficient_at_300_K_cm³_per_s": 3.6e-11, "cross_section_cm²": {"150 K": 3.9e-19, "450 K": 5.5e-18}, "its_activation_energy_near_300_K_eV": 0.06}}, "agreement_between_methods": {"the_level_lies": {"in the gap's upper half": "HSE06, DD-r²SCAN, HISS and r²SCAN"}, "the_lower_barrier_on_the_curves_is": {"neither, within 0.05 eV or both too high": "HSE06", "the hole's": "DD-r²SCAN and r²SCAN", "the electron's": "HISS"}, "the_electron's_capture_is": {"inverted": "HSE06, DD-r²SCAN, HISS and r²SCAN"}, "the_hole's_capture_is": {"inverted": "HSE06, DD-r²SCAN, HISS and r²SCAN"}, "range_of_λ_among_the_hybrids_as_percent_of_its_mean": 43}, "atoms_in_HSE06": {"orbital_that_takes_the_carrier": "By Löwdin's projections at x = 0.5 and one k-point, which can make like atoms differ, it has 21% on C1 (mostly p), 18% on Bi1 (mostly s), 8% on Si5 (mostly p), 8% on Si4 (mostly p) and 7% on Si6 (mostly p), and 11% on the half of the atoms that is furthest from the defect.", "bonds_and_near_distances_that_change_most_Å_from_+1_to_0": ["C1–Bi1 2.367 → 2.620", "Si2–C1 1.986 → 1.928", "Si3–C1 1.986 → 1.928", "Si1–C1 1.986 → 1.928", "Si7–Si6 2.357 → 2.331", "Si8–Si4 2.357 → 2.331"], "columns": "atom | place at x = 0, in Å from the defect's middle | move to x = 1, in Å | moments at x = 0 and 1, in μB", "nearest_atoms": ["C1 | 0.68 0.68 0.68 | 0.16 0.16 0.16 | 0.00 0.28", "Bi1 | -0.68 -0.68 -0.68 | 0.01 0.01 0.01 | 0.00 0.11", "Si1 | 1.76 -0.59 1.76 | 0.04 0.05 0.04 | 0.00 0.03", "Si2 | 1.76 1.76 -0.59 | 0.04 0.04 0.05 | 0.00 0.03", "Si3 | -0.59 1.76 1.76 | 0.05 0.04 0.04 | 0.00 0.03", "Si4 | 0.70 -2.29 -2.29 | -0.07 -0.01 -0.01 | 0.00 0.07", "Si5 | -2.29 -2.29 0.70 | -0.01 -0.01 -0.07 | 0.00 0.07", "Si6 | -2.29 0.70 -2.29 | -0.01 -0.07 -0.01 | 0.00 0.06", "Si7 | -3.56 -0.83 -3.55 | -0.03 -0.01 -0.03 | 0.00 0.02", "Si8 | -0.83 -3.56 -3.56 | -0.01 -0.03 -0.03 | 0.00 0.02"]}, "curves_in_HSE06": {"columns": "x | Q in u½Å | the cell's energy in eV above its own minimum, of Bi_Si–C_Si(+1) | of Bi_Si–C_Si(0). Brackets mark a point that the curve leaves out, as one charge's electrons are changing their state there or before it, and a dash one that wasn't obtained.", "points": ["-1.98 | -3.53 | 2.660 | –", "-1.56 | -2.77 | 1.450 | –", "-1.11 | -1.97 | 0.647 | (1.017)", "-0.62 | -1.10 | 0.176 | (0.506)", "0.00 | 0.00 | 0.000 | 0.185", "0.25 | 0.45 | 0.024 | 0.105", "0.50 | 0.89 | 0.090 | 0.047", "0.75 | 1.34 | 0.193 | 0.012", "1.00 | 1.78 | 0.326 | 0.000", "1.86 | 3.31 | 0.947 | 0.140", "2.78 | 4.95 | (1.732) | 0.601", "3.71 | 6.61 | – | 1.418", "4.62 | 8.24 | – | 2.620"]}, "host_crystal": {"primitive_cell_Å": ["0.0000 2.7221 -2.7221", "-2.7221 -2.7221 0.0000", "0.0000 2.7221 2.7221"], "supercell_matrix": [[-3, -6, -3], [-3, 0, 3], [-3, 0, -3]], "nearest_image_Å": 16.3, "means_over_directions_in_HSE06": {"optical_permittivity": 11.22, "static_permittivity": 11.2}, "masses_of_one_band_and_valley_in_HSE06": {"electron": {"density_of_states": 0.32, "harmonic_mean": 0.26}, "hole": {"density_of_states": 0.57, "harmonic_mean": 0.22}}}, "run_times": ["HSE06 relaxation and search for lower electronic states in our DFT code, 3 runs (216 atoms): 32 to 48 s each on one H100.", "HSE06 in our DFT code: both charges' relaxations, the points of both curves, and the searches for lower electronic states (216 atoms): 365 s on one H100.", "HSE06 relaxation of the perfect supercell, and band edges in the primitive cell, in our DFT code (216 atoms): 16 s on one H200.", "HSE06 electron–phonon couplings with the band edges in our DFT code (216 atoms): 351 s on one H100.", "DD-r²SCAN in our DFT code: both charges' relaxations, the points of both curves, and the searches for lower electronic states (216 atoms): 465 s on one H100.", "DD-r²SCAN relaxation of the perfect supercell, and band edges in the primitive cell, in our DFT code (216 atoms): 20 s on one H200.", "HISS in our DFT code: both charges' relaxations, the points of both curves, and the searches for lower electronic states (216 atoms): 433 s on one H100.", "HISS relaxation of the perfect supercell, and band edges in the primitive cell, in our DFT code (216 atoms): 29 s on one H200.", "r²SCAN in our DFT code: both charges' relaxations, the points of both curves, and the searches for lower electronic states (216 atoms): 2,888 s on 32 vCPUs (AMD EPYC 9755).", "r²SCAN relaxation of the perfect supercell, and band edges in the primitive cell, in our DFT code (216 atoms): 44 s on 32 vCPUs (AMD EPYC)."]}